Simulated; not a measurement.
{"formula": "Ca2IrO4", "space_group": "Cmmm", "property": "surface energy and work function", "of": {"face": "(0 1 0)", "terminations": ["IrO2, with O at 2.04 Å beneath it as cut", "O, with 2 Ca at 0.24 Å beneath it as cut"]}, "method": {"name": "r²SCAN on a slab", "program": "dft", "known_error": "In our r²SCAN tests on four faces of Fe and Ni, work functions were 0.25 to 1.0 eV too low, and Fe's mean surface energy matched measurement; other magnets' are untested."}, "notes": ["The slab was started in the crystal's magnetic order, and no other was tried at the face.", "The surface stress is rough: in our test on one face of a metal, it went from 0.8 to 1.9 N/m with the mesh and the thickness.", "The moments are sizes, for each element's outermost atoms, however deep those lie. Each is within a sphere whose radius is about 0.4 of its atom's shortest bond, so a change in that bond at the face changes the value by that alone.", "The cut breaks 9.1 Ca–O (2.32 Å) and 4.6 Ir–O (2.04 Å) bonds per nm², for the two new faces together.", "The slab's two sides differ, so its energy and stress are their means, and any pair of numbers is in the order of the terminations.", "The slab is bare and stoichiometric. A learned potential (PET-OMat) chose its cut and starting positions, from which r²SCAN relaxed it, with its middle held. A reconstruction may have been missed, and no other thickness was tried.", "The values leave out spin–orbit coupling.", "The remaining notes are on the crystal's structure and ground state.", "Without a U, r²SCAN can turn an insulating oxide or halide with moments into a metal.", "The magnetic orders were compared without spin–orbit coupling, which is strong on Ir, and can change which is lowest.", "r²SCAN can give a metal moments that are too large, or that the real one lacks, and can choose the wrong order."], "caution": "The crystal's structure or ground state is in some doubt; see the notes after the results.", "structure": {"cell": {"a": 6.773, "b": 9.112, "c": 3.244}, "sites": [["Ca", "4e", 0.25, 0.25, 0], ["Ir", "2c", 0.5, 0, 0.5], ["O", "4g", 0.3169, 0, 0], ["O", "4j", 0, 0.2758, 0.5]], "relaxed_in": "r²SCAN", "starting_structure": "a calculated one from the Open Quantum Materials Database", "slab": {"atoms": 42, "thickness_A": 13.7, "surface_cell": {"a": 3.24, "b": 13.55, "gamma": 90.0}}}, "values": {"mean_surface_energy_J_per_m2": 1.22, "work_function_eV": [5.21, 3.23], "mean_tensile_surface_stress_averaged_over_directions_N_per_m": 0.8, "outer_atoms_move_out_from_slab_middle_A": [{"O": -0.04, "Ir": -0.12}, {"O": -0.07}], "moment_within_spheres_of_topmost_atoms_μB": [{"Ir": 0.3}, {"Ir": 0.47}], "their_moment_within_spheres_in_the_crystal_μB": [{"Ir": 0.47}, {"Ir": 0.47}]}, "ground_state": {"method": "r²SCAN", "program": "dft", "energy_above_hull_meV_per_atom": 37, "magnetic_order": "antiferromagnetic", "kind_of_order_is_decided_in_this_method": false}, "notes_on_the_results": {"notes": ["Another cut of this face gives 1.15 J/m².", "The remaining notes are on the crystal's structure and ground state.", "The magnetic order is undecided, since the lowest states are too close to rank with confidence.", "Spin–orbit coupling takes the ground state's density of states at the Fermi level from 0.12 to 0.22 per eV per atom."]}, "run_times": {"this_property": ["The learned potential PET-OMat, first guess at the structure, which DFT may not use (14 atoms): 12 s on 4 vCPUs (AMD EPYC).", "The learned potential PET-OMat, screening and relaxations of candidate slabs, 4 runs: from 40 s (at most 96 atoms, 1 face) to 4.7 min (at most 96 atoms, 12 faces) on 16 vCPUs, summing to 8.0 min.", "r²SCAN relaxation in a fixed cell, 4 runs (spin-polarised, cell with vacuum): from 66 s (28 atoms, 42 k-points, 4 steps) to 3.7 min (70 atoms, 18 k-points, 6 steps) on 16 vCPUs (AMD EPYC), summing to 9.1 min.", "r²SCAN single point, 7 runs (spin-polarised): from 42 s (14 atoms, 1,020 k-points) to 4.2 min (70 atoms, 45 k-points, cell with vacuum) on 16 vCPUs (AMD EPYC), summing to 17 min.", "r²SCAN single point with band energies (70 atoms, 45 k-points, bands at 17 k-points, spin-polarised, cell with vacuum): 6.0 min on 16 vCPUs (AMD EPYC).", "Together these used 11 vCPU-hours.", "These runs were for 4 cuts of its faces together."]}}